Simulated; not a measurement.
{"film": "Ir", "face": "Ir(100)", "precursor": "Ir(MeCp)(cod)", "co_reactants": ["O2"], "abbreviations": {"MeCpH": "1-methylcyclopentadiene, C6H8", "MeCp": "methylcyclopentadienyl, C6H7", "cod": "1,5-cyclooctadiene, C8H12"}, "about": "A calculated cycle of thermal atomic layer deposition (ALD), in growth on one face of the film itself, so it says nothing of nucleation on another material. Its values are calculated, and use a measurement only where they say so. The precursor and the process may never have been tried, and volatility wasn't calculated. * marks an adsorbed species, (g) a gas and (s) a solid. Formulas show which atoms are joined, and no multiple bonds.", "caveat": "In rev-vdW-DF2's tests of this slab with Cl, CO and an adatom, a finer k-mesh than the energies' moved an energy of adsorption by up to 0.009 eV (0.5%), a wider cell (where the site was the same) by 0.02 eV (0.9%), and more held layers by 0.06 eV (3.3%), where the percentages are of those energies' mean size. This face is as it was cut. A real clean Ir(100) takes on a denser, nearly hexagonal top layer, which many adsorbates undo, and which wasn't calculated.", "series": ["Thermal ALD on Ir(100) with O2, in which the metal's precursor changes", "Thermal ALD on Ir(100) from Ir(MeCp)(cod), in which the co-reactant changes", "Thermal ALD from Ir(MeCp)(cod) and O2, in which the film or its face changes"], "conditions": "Ir(MeCp)(cod) at 10 Pa for 2 s, then O2 at 100 Pa for 10 s, each followed by 5 s in vacuum.", "method": {"slab": "The slab was cut from the crystal at rev-vdW-DF2's lattice (a = 3.859 Å), and is 7.7 Å thick, with its lowest 60% of atoms held. In rev-vdW-DF2 its surface energy is 22% above that of the lowest face that was tried, (111).", "dft": "Plane-wave PAW DFT in our DFT code. Each adsorbed fragment and each step was calculated alone on a slab about 11 to 14 Å wide. Learned potentials proposed poses and paths, and rev-vdW-DF2 gave the structures and the adsorbates' harmonic vibrations. r²SCAN+rVV10, optB88-vdW and RPBE are single points on those. optB88-vdW is close kin to rev-vdW-DF2, so their agreement shows little. RPBE has no dispersion, and can leave a molecule unbound on those structures, which acts as a false barrier to its landing, so its kinetics means little for bulky precursors.", "network": "The steps were listed by rule: the loss of each ligand, the scissions of small fragments, chosen transfers of H and of ligands, and the ways to volatile products. A step outside that list may be faster. A metal complex or silane that any of our cycles doses is taken only in the pose in which it lands, even where a step makes it on the face. Some have a form that is lower by 0.2 to about 2 eV, so such a step can be far too slow. A larger ligand breaks down only by the one or two routes that a rough search with the learned potential PET-MAD found easiest, and takes H in one order. That choice matters: for one Ru precursor, adding other cycles' carbon fragments cut the growth 7 to 600 times, and the precursor's own deposition thousands of times.", "rates": "Harmonic transition-state theory, on the adsorbates' own modes less a saddle's lowest, with those under 50 cm⁻¹ raised to that, and ideal gases with their full entropy. There's no tunnelling, and equivalent paths count once. Diffusion and a molecule's landing in its adsorbed state are assumed to have no barrier. An atom joins or leaves a solid, with no barrier, as a bare adatom. On a flat face a lone one usually lies well above the solid, so the last ligand may leave more easily at a real step or island. A metal atom can also do so with one of the face's O, as at a kink, and in a further run with one halogen. Either can give etching, which may or may not be real. Where DFT's layers of a compound film's own elements, or of Al or Zn, gather into islands, atoms also pass straight between those and the solids, which can speed etching as well as growth, though a step's values are a lone adatom's. Other atoms first have to leave theirs.", "simulation": "Our own mean-field rate equations, with 15 sites a nm² and nothing fitted to measurements, ran from the clean face for up to 100 cycles. Residues can go on building up for thousands, so even a growth that isn't marked as still changing may later fall, or stop. By-products never return, one with a metal, Si or B but no C or H leaves no faster than its vapour pressure in that functional allows (where it isn't also a reactant, and the calculated solids and 100 Pa of O2 can make it up; RPBE's is often many powers of ten above the others', and can give false etching), and the face keeps its structure. In a cycle, residues stay on top and block the face, and a solid that their chemical potentials favour is only noted. The precursor was also run by itself, on the steps that all its cycles on this face share, and once more with its metal's carbides, nitrides, oxides and phosphides free to grow and one atomic layer of the film within reach. Any carbon of its own can also become graphite, with no barrier, in a third such run, and in no other. In those three its own O, and its N except on a nitride, are crowded as its other fragments are. No other solid has a surface of its own, so the model can miss the growth of an oxide that ends a real window. The cycles ended sooner only where they repeated exactly, or were very slow to integrate. Any others are marked as still changing if their deposit varied by over 5% plus 0.005 atoms a nm² in the last 30, unless they swing. A swing's mean can depend on the time steps. Bare foreign adatoms that are under 1e-20 a site name no solid, unless the face also holds islands of them, or bare carbon chains.", "crowding": "A fragment's binding weakens as in DFT's layers of it, or of one with the same two or more atoms other than H, and steeply beyond the densest, which a small cell can make too sharp for a large ligand. Any other, and NH3, is raised by the layer's spreading pressure times its van der Waals footprint, and if it's volatile by at most its binding. Any attraction in DFT's layers is left out, unless single atoms gather into islands. A gas with a calculated vapour pressure counts as volatile above 1e-4 Pa, a sharp switch that can itself start or stop the growth. Only this cycle's own layers lend their curves, so another cycle on this face may crowd the same fragment differently. A molecule that may lie on top of the layer takes almost no room, so one that evaporates slowly can pile up past a layer. A metal complex's saddle is raised as its reactants are, and any other by the mean of its two sides. There are no hydrogen bonds between unlike species, so NH3 and H2O are hindered too much. In 5678 of our rev-vdW-DF2 calculations of a fragment or a saddle in a layer of another, made after this rule was chosen, the mean rise was 0.52 eV, and 0.80 eV by this rule, whose mean error was 0.50 eV (77% of the rises' mean size). 40% of those layers were of O, CO, Cl or F, and 75% on pure metals. A full layer can jam, since a step's products need their whole size in it, which can give a false lack of growth. Growth can be very sensitive to those sizes: making one residue 7% smaller cut one cycle's a hundredfold, and giving fragments that differ only in H their own sizes, in place of one, moved some onsets by over 200 K, in several functionals alike. The model also assumes that H crowds only H, that bare metal atoms crowd only each other, that a co-reactant's own O, N, halogen, Si, B, Al or Zn species crowd only each other (but for O beside a halide or oxide precursor), and that all the rest crowd each other. In DFT's layers those groups do crowd each other. The assumption stands in for a real layer's defects and for reactions on top of it, so the groups' amounts can add up to more than a real face holds. One further run has a single group. Where a layer was calculated in two cells, and its lone fragment binds more strongly in the wider one than in the narrower, that gain is left out, as is any smaller repulsion."}, "checks_against_measurements": ["This model missed our pass mark against published processes (70% of each outcome right, and temperatures within 50 K, better than guessing their median and 75% in order). So did an earlier version, whose cases guided its changes. It ran at its own doses, on flat faces, and is fitted to no case, but wasn't built blind to any. Growth counted, self-limited or not, at any temperature that the paper tried, unless one foreign solid stayed favoured. The figures are rev-vdW-DF2's. Its new cases are too few for a pass. Of 6 processes that grew the metal, it grew it in 3, but all of those are just old cases with one more dose. In 6 that grew an oxide or a nitride, it grew no metal, but nothing else either. For 7 precursors, its temperatures of decomposition were a mean 219 K from the published ones (42% of the absolute temperature; +162 K with its sign), or 120 K (23%; +40 K) if their carbon can become graphite, against 85 K for guessing their median. Many of the published ones are only upper bounds, and one is disputed. On the old cases, which are no test of the changes, it grew the metal in 19 of the 24 that did (RPBE in 4, and rev-vdW-DF2 in 2 if every adsorbate crowds every other), and wrongly in 3 of the 11 that didn't. It was off by 78 K (16%; +58 K) in 18 lowest reported temperatures of growth, against 47 K for guessing, and by 267 K (50%; +255 K) in 8 of decomposition, or 126 K (24%; +37 K) with graphite, against 86 K. Temperatures outside 50 to 650 °C count as those ends, and without graphite 9 of the 15 precursors didn't decompose below 650 °C. Most of the processes that grew the metal burn the ligands of Ru, Rh or Ir, and none confirms the model's growth from a chloride, or of a silicide or an aluminide.", "The model also missed our pass mark on published processes for Co, Cu, Ni, Pt, W and four nitrides, with no silicide or aluminide among them. They were listed beforehand, but the model was then changed after runs on closely related cycles, and a few weren't calculated. In rev-vdW-DF2 it grew the metal in 13 of 15 that did (7 if every adsorbate crowds every other, and 4 in RPBE), though two of those were only a Cu precursor's own decomposition. The count stayed at 13 until more of nitrogen's steps were added, which made it 14, but that came after these results had been seen, so the gain is no test. It grew the metal in just 2 of 12 more that had been set aside as poorer tests. It grew a conducting nitride in 2 of 10 that did, and only from 450 °C. Of 28 that gave an oxide, another nitride or nothing, it wrongly grew the conductor in 11 (4 with that crowding), and nothing in 14. With O₂ or O₃ as the only co-reactant, all 12 processes of Co, Cu, Ni and W really gave oxides, but it gave the metal in 7. It was off by a mean 122 K (23% of the absolute temperature; +89 K with its sign) in 11 lowest reported temperatures of growth, most of all on the nitrides, against 79 K for guessing their median. In 11 temperatures of decomposition, many only bounds and none on Cu or Ni, it was off by 264 K (51%; +264 K), or 135 K (26%; +84 K) with graphite, against 66 K. Those figures count as 650 °C the 2 that didn't grow below that, and the 7 that didn't decompose (1 with graphite).", "Against the tabulated enthalpies of 26 whole reactions of 12 precursors (halides, carbonyls and RuO₄), for each molecule of precursor, the mean absolute error was 1.57 eV (47% of the mean size) in rev-vdW-DF2, 1.59 (47%) in r²SCAN+rVV10, 1.94 (57%) in optB88-vdW and 1.76 (52%) in RPBE. Every one was too far uphill in every method, so the methods' spread doesn't show this error. VASP repeated three of them in all but RPBE, and was a further 0.05 to 0.36 eV uphill (2% to 13% of the error). In rev-vdW-DF2, 93 differences between them of over 0.3 eV (5.1 on average) were 15% off, and 95% had the right sign. So rev-vdW-DF2 missed our pass mark (0.5 eV and 15%). For 3 that burn two precursors' ligands, the mean absolute error was 5.53 eV (8.9% of the mean size) in rev-vdW-DF2, 4.46 (7.1%) in r²SCAN+rVV10, 5.67 (9.1%) in optB88-vdW and 4.88 (7.8%) in RPBE. So rev-vdW-DF2 missed our pass mark (the same).", "Against 15 barriers of small molecules on Ru, Rh, Ir and NiAl, derived from measurements (three are those of functionals that match molecular beams, one of them RPBE), the mean absolute error was 0.41 eV (46% of the mean size) in rev-vdW-DF2, 0.50 (55%) in r²SCAN+rVV10, 0.35 (39%) in optB88-vdW and 0.16 (18%) in RPBE. On average rev-vdW-DF2 put the 7 from the gas 0.56 eV (77%) too low, the 5 splittings on the surface 0.29 eV (31%) too low and the 3 recombinations 0.28 eV (22%) too high. In rev-vdW-DF2, 29 differences between them of over 0.2 eV (0.87 on average) were 58% off, and 86% had the right sign. So rev-vdW-DF2 missed our pass mark (0.2 eV and 25%, with differences under 50% off and 85% right in sign). RPBE met it. Trends between faces are barely tested. No measured case had a halogen, a precursor or a large ligand, or was on Mo or a silicide.", "Against 9 binding energies of H, O and small molecules on Ru, Rh and Ir, derived from measurements, the mean absolute error was 0.33 eV (29% of the mean size) in rev-vdW-DF2, 0.49 (43%) in r²SCAN+rVV10, 0.33 (29%) in optB88-vdW and 0.29 (25%) in RPBE. In rev-vdW-DF2, all of them were too strong. RPBE's error is mostly that of NH₃ and two alkanes, which it binds too weakly or not at all. In rev-vdW-DF2, 7 differences between them of over 0.2 eV (0.61 on average) were 25% off, and 100% had the right sign. So rev-vdW-DF2 missed our pass mark (0.2 eV and 25%, with differences under 50% off and 85% right in sign). Trends between faces are barely tested. No measured case had a halogen, a precursor or a large ligand, or was on Mo or a compound."], "this_network": {"fragments": 168, "steps": {"with a saddle": 274, "with no saddle on their lowest proposed path": 4, "with an estimated top": 8, "dropped, since a fragment of theirs falls apart by itself": 1, "left out for want of a value": 1}, "layers": 13, "left_out": ["C2H5* → CH3* + CH2*"]}, "how_steps_are_given": "Each functional's list is the reaction energy and the barrier (electronic, in eV), and log10 of the rate constant per second at 200, 300 and 400 °C. All are for the bare face, and count from reactants that lie apart, so crowding changes them. A rate is the constant times each reactant's coverage, and a landing's is for one site at its dose's pressure. The bonds and the prefactor are rev-vdW-DF2's, and the prefactor goes with the electronic barrier at 300 °C. The lists of fastest steps rank only scissions, chosen transfers and desorption, and not additions or most other reverse steps, which may be faster.", "cycle": {"simulation": "rev-vdW-DF2's at 300 °C", "outcome": "self-limited growth", "its last cycle's balance for each Ir atom, to two figures, without traces but with side reactions, which an endless supply of gas can make huge": "Ir(MeCp)(cod)(g) + 18 O2(g) → Ir(s) + 14 CO2(g) + 0.29 CO(g) + 1.6 H2(g) + 8 H2O(g)", "route": "One closed route along that cycle's net flows, for one unit of Ir. Others run beside it, so its net reaction needn't be the balance.", "net": {"reaction": "Ir(MeCp)(cod)(g) + 75/4 O2(g) → Ir(s) + 14 CO2(g) + 19/2 H2O(g)", "electronic energy, and free energy at 200, 300 and 400 °C with each gas at 1 bar, in eV": {"rev-vdW-DF2": [-77.97, -79.97, -80.48, -81.0], "r²SCAN+rVV10": [-77.2, -79.2, -79.71, -80.22], "optB88-vdW": [-78.01, -80.01, -80.52, -81.03], "RPBE": [-77.12, -79.12, -79.62, -80.14]}, "agreement": "The functionals agree on the sign at 300 °C, where they differ by up to 0.90 eV, or 1% of its mean size.", "by_other_methods": {"about": "Enthalpy at 298 K, partly from measurement. The gases and the solid's free atoms are in each method, in Gaussians, with rev-vdW-DF2's vibrations. The atoms condense by their elements' measured enthalpies of sublimation (CRC Handbook, 2000), and a compound forms from its elements in rev-vdW-DF2. It has no spin–orbit coupling, whose lowering of a heavy atom would put deposition further downhill. No rate or simulation uses it. Against the tabulated enthalpies of 12 reductions of gaseous halides and oxides by H₂, the mean absolute error was 0.46 eV (20% of the mean size) in ωB97M-V, 0.55 (23%) in ωB97M(2) and 0.35 (15%) in CCSD(T). So ωB97M-V missed our pass mark (0.5 eV and 15%). On the 26 reactions by which the slabs' methods were checked, the mean absolute error was 0.72 eV (21% of the mean size) in ωB97M-V, 0.85 (25%) in ωB97M(2) and 0.32 (9.4%) in CCSD(T). On the 3 that burn ligands, the mean absolute error was 1.68 eV (2.7% of the mean size) in ωB97M-V, 1.68 (2.7%) in ωB97M(2) and 0.32 (2.1%) in CCSD(T) (on the 1 that gave a value). No scored case had Rh or Ir.", "enthalpy_at_25_°C_eV": {"CCSD(T)": -82.17, "ωB97M-V": -80.86, "ωB97M(2)": -80.44}}}, "doses": [{"dose": "Ir(MeCp)(cod)", "sum": "Ir(MeCp)(cod)(g) + 21/2 O* → Ir(s) + CCHCHCCCHCHC* + CCHCHC* + 2 CO2(g) + 13/2 H2O(g)", "steps": [{"step": "Ir(MeCp)(cod)(g) → Ir(MeCp)(cod)*", "rev-vdW-DF2": [-1.7, 0.0, 3.6, 3.6, 3.5], "r²SCAN+rVV10": [-2.11, 0.0, 3.6, 3.6, 3.5], "optB88-vdW": [-1.71, 0.0, 3.6, 3.6, 3.5], "RPBE": [0.1, 0.1, -2.6, -2.3, -2.1]}, {"step": "Ir(MeCp)(cod)* + O* → Ir(cod)* + cyclo[C(CH3)CH(O)CHCHCH]*", "note": "Its top isn't a converged saddle, but is held where a learned potential's was.", "rev-vdW-DF2": [-3.31, 0.0, 13.0, 13.0, 12.9], "r²SCAN+rVV10": [-3.63, 0.0, 13.0, 13.1, 13.1], "optB88-vdW": [-3.25, 0.0, 12.7, 12.6, 12.5], "RPBE": [-2.52, 0.1, 11.1, 11.2, 11.4], "log10_prefactor": 13.0}, {"step": "Ir(cod)* → Ir(cyclo[CCH2CH2CHCHCH2CH2CH])* + H*", "rev-vdW-DF2": [-0.24, 0.55, 8.3, 9.1, 9.6], "r²SCAN+rVV10": [-0.46, 0.46, 9.3, 9.9, 10.3], "optB88-vdW": [-0.04, 0.7, 6.7, 7.7, 8.4], "RPBE": [0.33, 0.92, 4.4, 5.8, 6.8], "bonds_at_the_saddle": "C–H 1.43 Å", "log10_prefactor": 13.9}, {"step": "Ir(cyclo[CCH2CH2CHCHCH2CH2CH])* → Ir* + cyclo[CCH2CH2CHCHCH2CH2CH]*", "note": "In DFT further bonds parted beyond its top.", "rev-vdW-DF2": [0.47, 2.0, 3.9, 5.3], "r²SCAN+rVV10": [0.46, 1.11, 2.6, 4.5, 5.7], "optB88-vdW": [0.44, 1.26, 1.0, 3.1, 4.6], "RPBE": [0.76, 1.67, -3.3, -0.5, 1.6], "bonds_at_the_saddle": "Ir–C 2.31 Å", "log10_prefactor": 14.2}, {"step": "cyclo[CCH2CH2CHCHCH2CH2CH]* → cyclo[CCCH2CH2CHCHCH2CH2]* + H*", "rev-vdW-DF2": [-0.8, 0.12, 12.7, 12.8, 12.8], "r²SCAN+rVV10": [-0.87, 0.08, 13.0, 13.0, 13.1], "optB88-vdW": [-0.7, 0.16, 12.2, 12.4, 12.5], "RPBE": [-0.66, 0.16, 12.2, 12.3, 12.5], "bonds_at_the_saddle": "C–H 1.45 Å", "log10_prefactor": 13.8}, {"step": "cyclo[CCCH2CH2CHCHCH2CH2]* → cyclo[CCCH2CH2CCHCH2CH2]* + H*", "rev-vdW-DF2": [-0.44, 0.19, 11.9, 12.1, 12.3], "r²SCAN+rVV10": [-0.63, 0.16, 12.3, 12.4, 12.5], "optB88-vdW": [-0.42, 0.26, 11.2, 11.6, 11.8], "RPBE": [-0.45, 0.26, 11.2, 11.5, 11.8], "bonds_at_the_saddle": "C–H 1.53 Å", "log10_prefactor": 13.8}, {"step": "cyclo[CCCH2CH2CCHCH2CH2]* → cyclo[CCCH2CH2CCCH2CH2]* + H*", "rev-vdW-DF2": [-0.57, 0.11, 12.9, 12.9, 12.9], "r²SCAN+rVV10": [-0.53, 0.2, 11.9, 12.1, 12.2], "optB88-vdW": [-0.5, 0.18, 12.1, 12.2, 12.4], "RPBE": [-0.44, 0.22, 11.7, 11.9, 12.1], "bonds_at_the_saddle": "C–H 1.46 Å", "log10_prefactor": 13.9}, {"step": "cyclo[CCCH2CH2CCCH2CH2]* → cyclo[CCCH2CH2CCCH2CH]* + H*", "rev-vdW-DF2": [-0.18, 0.83, 6.0, 7.3, 8.2], "r²SCAN+rVV10": [-0.3, 0.66, 7.8, 8.8, 9.4], "optB88-vdW": [-0.1, 0.91, 5.2, 6.6, 7.6], "RPBE": [-0.09, 0.88, 5.4, 6.8, 7.8], "bonds_at_the_saddle": "C–H 1.55 Å", "log10_prefactor": 14.6}, {"step": "cyclo[CCCH2CH2CCCH2CH]* → cyclo[CCCH2CH2CCCHCH]* + H*", "rev-vdW-DF2": [-0.14, 1.13, 3.8, 5.6, 6.9], "r²SCAN+rVV10": [-0.26, 1.06, 4.6, 6.3, 7.5], "optB88-vdW": [-0.09, 3.3, 5.2, 6.6], "RPBE": [-0.09, 1.17, 3.4, 5.3, 6.6], "bonds_at_the_saddle": "C–H 1.55 Å", "log10_prefactor": 15.6}, {"step": "cyclo[CCCH2CH2CCCHCH]* → cyclo[CCCH2CHCCCHCH]* + H*", "rev-vdW-DF2": [-0.08, 0.92, 4.6, 6.1, 7.1], "r²SCAN+rVV10": [-0.2, 0.89, 4.9, 6.3, 7.3], "optB88-vdW": [0.0, 1.01, 3.6, 5.3, 6.4], "RPBE": [0.04, 1.05, 3.3, 5.0, 6.2], "bonds_at_the_saddle": "C–H 1.35 Å", "log10_prefactor": 14.2}, {"step": "cyclo[CCCH2CHCCCHCH]* → CCH2CHCCCHCHC*", "rev-vdW-DF2": [-0.76, 1.25, 1.0, 3.2, 4.8], "r²SCAN+rVV10": [-0.9, 1.35, -0.1, 2.3, 4.0], "optB88-vdW": [-0.79, 1.19, 1.7, 3.8, 5.3], "RPBE": [-0.77, 1.22, 1.3, 3.5, 5.1], "bonds_at_the_saddle": "C–C 2.02 Å", "log10_prefactor": 14.2}, {"step": "cyclo[C(CH3)CH(O)CHCHCH]* → cyclo[C(CH3)CH(O)CHCCH]* + H*", "rev-vdW-DF2": [0.26, 0.84, 5.9, 7.2, 8.2], "r²SCAN+rVV10": [0.2, 0.85, 5.9, 7.2, 8.2], "optB88-vdW": [0.36, 0.95, 4.8, 6.3, 7.4], "RPBE": [0.35, 0.92, 5.1, 6.5, 7.6], "bonds_at_the_saddle": "C–H 1.60 Å", "log10_prefactor": 14.7}, {"step": "CCH2CHCCCHCHC* → CCHCHCCCHCHC* + H*", "rev-vdW-DF2": [-0.18, 0.79, 6.2, 7.4, 8.3], "r²SCAN+rVV10": [-0.28, 0.78, 6.3, 7.5, 8.4], "optB88-vdW": [-0.1, 0.87, 5.3, 6.7, 7.7], "RPBE": [-0.06, 0.89, 5.1, 6.5, 7.5], "bonds_at_the_saddle": "C–H 1.47 Å", "log10_prefactor": 14.4}, {"step": "cyclo[C(CH3)CH(O)CHCCH]* → cyclo[C(CH3)CCCHCH(O)]* + H*", "rev-vdW-DF2": [-0.09, 0.48, 9.2, 9.9, 10.4], "r²SCAN+rVV10": [-0.15, 0.47, 9.2, 10.0, 10.5], "optB88-vdW": [-0.05, 0.53, 8.7, 9.5, 10.1], "RPBE": [-0.05, 0.51, 8.9, 9.6, 10.2], "bonds_at_the_saddle": "C–H 1.57 Å", "log10_prefactor": 14.1}, {"step": "cyclo[C(CH3)CCCHCH(O)]* → cyclo[C(CH2)CCCHCH(O)]* + H*", "rev-vdW-DF2": [-0.05, 0.74, 6.5, 7.6, 8.4], "r²SCAN+rVV10": [-0.13, 0.72, 6.7, 7.8, 8.6], "optB88-vdW": [0.02, 0.82, 5.6, 6.9, 7.8], "RPBE": [0.06, 0.88, 5.0, 6.4, 7.4], "bonds_at_the_saddle": "C–H 1.53 Å", "log10_prefactor": 14.1}, {"step": "cyclo[C(CH2)CCCHCH(O)]* → cyclo[C(CH)CCCHCH(O)]* + H*", "rev-vdW-DF2": [0.26, 0.88, 5.1, 6.6, 7.6], "r²SCAN+rVV10": [0.14, 0.82, 5.7, 7.0, 8.0], "optB88-vdW": [0.34, 0.96, 4.2, 5.8, 6.9], "RPBE": [0.41, 1.02, 3.6, 5.3, 6.5], "bonds_at_the_saddle": "C–H 1.59 Å", "log10_prefactor": 14.3}, {"step": "cyclo[C(CH)CCCHCH(O)]* → cyclo[C(CH)CCCCH(O)]* + H*", "rev-vdW-DF2": [0.39, 0.97, 4.2, 5.8, 6.9], "r²SCAN+rVV10": [0.29, 0.93, 4.6, 6.1, 7.2], "optB88-vdW": [0.48, 1.06, 3.3, 5.0, 6.2], "RPBE": [0.48, 1.04, 3.4, 5.1, 6.3], "bonds_at_the_saddle": "C–H 1.59 Å", "log10_prefactor": 14.3}, {"step": "cyclo[C(CH)CCCCH(O)]* → CHC(C)CH(O)CC*", "rev-vdW-DF2": [-0.21, 0.79, 5.4, 6.9, 7.9], "r²SCAN+rVV10": [-0.3, 0.81, 5.2, 6.7, 7.7], "optB88-vdW": [-0.2, 0.76, 5.7, 7.1, 8.0], "RPBE": [-0.22, 0.81, 5.2, 6.7, 7.7], "bonds_at_the_saddle": "C–C 2.23 Å", "log10_prefactor": 13.8}, {"step": "CHC(C)CH(O)CC* → CHC(C)CHO* + C2*", "rev-vdW-DF2": [-0.23, 0.41, 8.9, 9.7, 10.2], "r²SCAN+rVV10": [-0.14, 0.42, 8.8, 9.6, 10.2], "optB88-vdW": [-0.39, 0.31, 10.0, 10.6, 11.0], "RPBE": [-0.7, 0.3, 10.1, 10.6, 11.0], "bonds_at_the_saddle": "C–C 2.17 Å", "log10_prefactor": 13.3}, {"step": "Ir* → Ir(s)", "reaction_energy_eV": {"rev-vdW-DF2": -0.85, "r²SCAN+rVV10": -0.91, "optB88-vdW": -0.74, "RPBE": -0.7}}, {"step": "CHC(C)CHO* + O* → OCHC(C)CHO*", "rev-vdW-DF2": [-0.68, 0.82, 4.4, 5.9, 6.9], "r²SCAN+rVV10": [-0.64, 0.92, 3.3, 5.0, 6.2], "optB88-vdW": [-0.68, 0.87, 3.8, 5.4, 6.5], "RPBE": [-0.66, 0.87, 3.8, 5.4, 6.5], "bonds_at_the_saddle": "C–O 2.02 Å", "log10_prefactor": 13.1}, {"step": "OCHC(C)CHO* → CCCHO* + HCO*", "rev-vdW-DF2": [-0.12, 0.98, 3.1, 4.7, 5.9], "r²SCAN+rVV10": [-0.38, 0.88, 4.2, 5.6, 6.7], "optB88-vdW": [0.04, 1.12, 1.6, 3.5, 4.9], "RPBE": [0.3, 1.27, 0.0, 2.2, 3.7], "bonds_at_the_saddle": "C–C 1.88 Å", "log10_prefactor": 13.3}, {"step": "CCCHO* → HCO* + C2*", "rev-vdW-DF2": [0.11, 0.86, 4.4, 5.9, 7.0], "r²SCAN+rVV10": [0.11, 0.95, 3.4, 5.1, 6.4], "optB88-vdW": [0.06, 0.8, 5.1, 6.5, 7.5], "RPBE": [0.12, 0.76, 5.4, 6.8, 7.8], "bonds_at_the_saddle": "C–C 2.14 Å", "log10_prefactor": 13.5}, {"step": "HCO* → CO* + H*", "times": "2", "rev-vdW-DF2": [-0.87, 0.71, 7.1, 8.4, 9.3], "r²SCAN+rVV10": [-0.95, 0.84, 5.7, 7.2, 8.3], "optB88-vdW": [-0.91, 0.65, 7.7, 8.9, 9.7], "RPBE": [-1.19, 0.41, 10.3, 11.0, 11.5], "bonds_at_the_saddle": "C–H 1.17 Å", "log10_prefactor": 14.6}, {"step": "C2* + H* → CHC*", "times": "2", "rev-vdW-DF2": [-0.73, 0.61, 6.5, 7.7, 8.5], "r²SCAN+rVV10": [-0.7, 0.67, 5.8, 7.1, 8.0], "optB88-vdW": [-0.73, 0.62, 6.4, 7.6, 8.4], "RPBE": [-0.8, 0.6, 6.6, 7.7, 8.5], "bonds_at_the_saddle": "C–H 1.58 Å", "log10_prefactor": 13.0}, {"step": "2 CHC* → CCHCHC*", "rev-vdW-DF2": [0.29, 1.6, -4.2, -1.2, 0.9], "r²SCAN+rVV10": [0.35, 1.71, -5.4, -2.2, 0.0], "optB88-vdW": [0.3, 1.59, -4.2, -1.2, 0.9], "RPBE": [0.27, 1.64, -4.6, -1.6, 0.6], "bonds_at_the_saddle": "C–C 2.00 Å", "log10_prefactor": 12.8}, {"step": "CO* + O* → CO2*", "times": "2", "rev-vdW-DF2": [0.86, 0.95, 2.3, 4.0, 5.2], "r²SCAN+rVV10": [0.84, 1.04, 1.4, 3.3, 4.6], "optB88-vdW": [0.95, 1.0, 1.4, 3.2, 4.5], "RPBE": [1.14, 1.14, -0.6, 1.6, 3.1], "bonds_at_the_saddle": "C–O 1.71 Å", "log10_prefactor": 12.4}, {"step": "CO2* → CO2(g)", "times": "2", "rev-vdW-DF2": [0.3, 0.3, 13.0, 13.1, 13.1], "r²SCAN+rVV10": [0.59, 0.59, 10.5, 11.6, 12.3], "optB88-vdW": [0.24, 0.24, 13.0, 13.1, 13.1], "RPBE": [-0.64, 0.0, 13.0, 13.1, 13.1], "log10_prefactor": 15.7}, {"step": "H* + O* → OH*", "times": "13", "rev-vdW-DF2": [-0.02, 0.82, 5.0, 6.5, 7.5], "r²SCAN+rVV10": [-0.02, 0.93, 3.8, 5.5, 6.7], "optB88-vdW": [-0.04, 0.86, 4.6, 6.1, 7.2], "RPBE": [-0.07, 0.84, 4.8, 6.2, 7.3], "bonds_at_the_saddle": "O–H 1.40 Å", "log10_prefactor": 13.6}, {"step": "2 OH* → H2O* + O*", "times": "13/2", "rev-vdW-DF2": [0.47, 0.47, 9.8, 10.8, 11.4], "r²SCAN+rVV10": [0.59, 0.59, 8.5, 9.7, 10.6], "optB88-vdW": [0.47, 0.47, 9.8, 10.8, 11.3], "RPBE": [0.35, 0.35, 10.9, 11.2, 11.5], "bonds_at_the_saddle": "O–H 1.22 Å, H–O 1.22 Å", "log10_prefactor": 14.9}, {"step": "H2O* → H2O(g)", "times": "13/2", "rev-vdW-DF2": [0.56, 0.56, 9.5, 10.3, 10.9], "r²SCAN+rVV10": [0.72, 0.72, 7.8, 9.0, 9.7], "optB88-vdW": [0.56, 0.56, 9.5, 10.3, 10.9], "RPBE": [0.14, 0.14, 13.0, 13.1, 13.1], "log10_prefactor": 15.3}]}, {"dose": "O2", "sum": "CCHCHCCCHCHC* + CCHCHC* + 75/4 O2(g) → 12 CO2(g) + 3 H2O(g) + 21/2 O*", "steps": [{"step": "CCHCHCCCHCHC* → CHCHCCCHCHC* + C*", "rev-vdW-DF2": [-0.45, 1.45, -1.2, 1.4, 3.2], "r²SCAN+rVV10": [-0.53, 1.59, -2.7, 0.2, 2.2], "optB88-vdW": [-0.36, 1.48, -1.5, 1.2, 3.0], "RPBE": [-0.43, 1.39, -0.5, 2.0, 3.7], "bonds_at_the_saddle": "C–C 2.02 Å", "log10_prefactor": 14.2}, {"step": "CHCHCCCHCHC* → CCHCHCC* + C2H2*", "rev-vdW-DF2": [-0.05, 1.35, -0.7, 1.7, 3.4], "r²SCAN+rVV10": [-0.14, 1.39, -1.1, 1.4, 3.2], "optB88-vdW": [-0.06, 1.36, -0.9, 1.6, 3.3], "RPBE": [-0.1, 1.36, -0.9, 1.6, 3.3], "bonds_at_the_saddle": "C–C 2.02 Å", "log10_prefactor": 13.6}, {"step": "CCHCHCC* → CCHCHC* + C*", "rev-vdW-DF2": [-0.43, 1.38, -0.4, 2.0, 3.8], "r²SCAN+rVV10": [-0.5, 1.5, -1.7, 1.0, 2.9], "optB88-vdW": [-0.3, 1.49, -1.6, 1.1, 3.0], "RPBE": [-0.45, 1.35, -0.1, 2.3, 4.0], "bonds_at_the_saddle": "C–C 1.87 Å", "log10_prefactor": 14.2}, {"step": "O2(g) → O2*", "times": "75/4", "rev-vdW-DF2": [-2.0, 0.0, 5.2, 5.1, 5.1], "r²SCAN+rVV10": [-1.94, 0.0, 5.2, 5.1, 5.1], "optB88-vdW": [-2.02, 0.0, 5.2, 5.1, 5.1], "RPBE": [-1.32, 0.0, 5.2, 5.1, 5.1]}, {"step": "O2* → 2 O*, with no saddle by assumption", "times": "75/4", "note": "Many starts of O2* fell apart as they relaxed on the learned potential PET-MAD, so the simulation lets it split and rejoin with no saddle, beside any path that has one. DFT didn't test that.", "reaction_energy_eV": {"rev-vdW-DF2": -2.23, "r²SCAN+rVV10": -2.42, "optB88-vdW": -2.26, "RPBE": -2.06}}, {"step": "CCHCHC* + O* → CCHCHCO*", "times": "2", "rev-vdW-DF2": [-0.09, 1.01, 1.8, 3.6, 4.9], "r²SCAN+rVV10": [0.03, 1.08, 1.0, 3.0, 4.4], "optB88-vdW": [-0.21, 0.92, 2.7, 4.4, 5.6], "RPBE": [-0.31, 1.05, 1.4, 3.3, 4.7], "bonds_at_the_saddle": "C–O 2.13 Å", "log10_prefactor": 12.5}, {"step": "CCHCHCO* → CHCHC* + CO*", "times": "2", "rev-vdW-DF2": [-0.69, 0.79, 5.3, 6.8, 7.8], "r²SCAN+rVV10": [-0.83, 0.75, 5.7, 7.1, 8.0], "optB88-vdW": [-0.7, 0.82, 5.0, 6.5, 7.5], "RPBE": [-0.8, 0.77, 5.5, 6.9, 7.9], "bonds_at_the_saddle": "C–C 1.65 Å", "log10_prefactor": 13.7}, {"step": "CHCHC* + O* → CHCHCO*", "times": "2", "rev-vdW-DF2": [-0.12, 0.76, 4.9, 6.2, 7.2], "r²SCAN+rVV10": [-0.05, 0.88, 3.6, 5.2, 6.3], "optB88-vdW": [-0.09, 0.78, 4.6, 6.0, 7.0], "RPBE": [-0.29, 0.82, 4.2, 5.7, 6.8], "bonds_at_the_saddle": "C–O 2.00 Å", "log10_prefactor": 12.9}, {"step": "CHCHCO* → C2H2* + CO*", "times": "2", "rev-vdW-DF2": [-1.49, 0.05, 12.3, 12.4, 12.5], "r²SCAN+rVV10": [-1.59, 0.04, 12.5, 12.6, 12.6], "optB88-vdW": [-1.53, 0.07, 12.2, 12.3, 12.3], "RPBE": [-1.63, 0.05, 12.3, 12.4, 12.5], "bonds_at_the_saddle": "C–C 1.70 Å", "log10_prefactor": 12.9}, {"step": "C2H2* + O* → CHCHO*", "times": "3", "rev-vdW-DF2": [0.42, 1.32, -1.3, 1.1, 2.9], "r²SCAN+rVV10": [0.38, 1.36, -1.8, 0.8, 2.6], "optB88-vdW": [0.41, 1.33, -1.4, 1.1, 2.8], "RPBE": [0.44, 1.35, -1.7, 0.8, 2.6], "bonds_at_the_saddle": "C–O 1.91 Å", "log10_prefactor": 12.7}, {"step": "CHCHO* → HCO* + CH*", "times": "3", "rev-vdW-DF2": [-0.62, 1.0, 3.1, 4.8, 6.1], "r²SCAN+rVV10": [-0.67, 1.11, 1.9, 3.9, 5.3], "optB88-vdW": [-0.52, 1.01, 3.0, 4.8, 6.1], "RPBE": [-0.6, 0.88, 4.4, 5.9, 7.0], "bonds_at_the_saddle": "C–C 1.88 Å", "log10_prefactor": 13.7}, {"step": "CH* + O* → HCO*", "times": "3", "rev-vdW-DF2": [0.26, 0.91, 2.9, 4.6, 5.8], "r²SCAN+rVV10": [0.32, 1.0, 1.9, 3.8, 5.1], "optB88-vdW": [0.23, 0.84, 3.7, 5.2, 6.3], "RPBE": [0.28, 0.93, 2.7, 4.4, 5.7], "bonds_at_the_saddle": "C–O 1.99 Å", "log10_prefactor": 12.6}, {"step": "HCO* + O* → HCOO*", "times": "6", "rev-vdW-DF2": [-0.08, 0.63, 6.0, 7.2, 8.1], "r²SCAN+rVV10": [-0.02, 0.71, 5.1, 6.4, 7.4], "optB88-vdW": [-0.15, 0.6, 6.3, 7.5, 8.3], "RPBE": [-0.38, 0.58, 6.5, 7.6, 8.4], "bonds_at_the_saddle": "O–C 1.85 Å", "log10_prefactor": 12.7}, {"step": "HCOO* → CO2* + H*", "times": "6", "rev-vdW-DF2": [0.07, 0.82, 4.9, 6.1, 7.1], "r²SCAN+rVV10": [-0.09, 0.73, 5.8, 7.0, 7.8], "optB88-vdW": [0.2, 0.94, 3.6, 5.1, 6.2], "RPBE": [0.33, 1.07, 2.3, 4.0, 5.2], "bonds_at_the_saddle": "C–H 1.28 Å", "log10_prefactor": 13.4}, {"step": "CO2* → CO2(g)", "times": "12", "values": "as above"}, {"step": "C* + O* → CO*", "times": "2", "rev-vdW-DF2": [-0.7, 1.42, -2.4, 0.2, 2.1], "r²SCAN+rVV10": [-0.64, 1.54, -3.7, -0.9, 1.2], "optB88-vdW": [-0.81, 1.34, -1.6, 0.9, 2.7], "RPBE": [-1.04, 1.44, -2.6, 0.1, 2.0], "bonds_at_the_saddle": "C–O 2.00 Å", "log10_prefactor": 12.7}, {"step": "CO* + O* → CO2*", "times": "6", "values": "as above"}, {"step": "H* + O* → OH*", "times": "6", "values": "as above"}, {"step": "2 OH* → H2O* + O*", "times": "3", "values": "as above"}, {"step": "H2O* → H2O(g)", "times": "3", "values": "as above"}]}]}, "competing_reactions": {"fastest_steps_of_each_reactant_and_ligand": {"Ir(MeCp)(cod)*": [{"step": "Ir(MeCp)(cod)* + O* → Ir(cod)* + cyclo[C(CH3)CH(O)CHCHCH]*", "values": "as above"}, {"step": "Ir(MeCp)(cod)* → Ir(cod)* + (MeCp)*", "note": "Its top isn't a converged saddle, but is held where a learned potential's was.", "rev-vdW-DF2": [-4.06, 0.15, 11.5, 11.7, 11.8], "r²SCAN+rVV10": [-4.36, 0.11, 11.9, 12.0, 12.1], "optB88-vdW": [-4.0, 0.19, 11.0, 11.3, 11.5], "RPBE": [-3.33, 0.23, 10.6, 11.0, 11.2], "log10_prefactor": 13.0}, {"step": "Ir(MeCp)(cod)* + H* → Ir(cod)* + MeCpH*", "note": "Its top isn't a converged saddle, but is held where a learned potential's was.", "rev-vdW-DF2": [-3.34, 0.08, 11.2, 11.3, 11.4], "r²SCAN+rVV10": [-3.5, 0.03, 11.8, 11.7, 11.7], "optB88-vdW": [-3.34, 0.14, 10.6, 10.8, 10.9], "RPBE": [-2.68, 0.18, 10.2, 10.4, 10.6], "log10_prefactor": 12.0}, {"step": "Ir(MeCp)(cod)* → Ir(MeCp)(cod)(g)", "rev-vdW-DF2": [1.7, 1.7, 0.1, 3.2, 5.3], "r²SCAN+rVV10": [2.11, 2.11, -4.2, -0.4, 2.3], "optB88-vdW": [1.71, 1.71, 0.0, 3.1, 5.2], "RPBE": [-0.1, 0.0, 13.0, 13.1, 13.1], "log10_prefactor": 18.1}], "O2*": [{"step": "O2* → 2 O*", "rev-vdW-DF2": [-2.23, 0.08, 12.4, 12.5, 12.6], "r²SCAN+rVV10": [-2.42, 0.14, 11.7, 11.9, 12.1], "optB88-vdW": [-2.26, 0.06, 12.6, 12.7, 12.8], "RPBE": [-2.06, 0.08, 12.3, 12.5, 12.6], "bonds_at_the_saddle": "O–O 1.61 Å", "log10_prefactor": 13.2}, {"step": "O2* → O2(g)", "rev-vdW-DF2": [2.0, 2.0, -4.0, -0.4, 2.1], "r²SCAN+rVV10": [1.94, 1.94, -3.5, 0.0, 2.5], "optB88-vdW": [2.02, 2.02, -4.3, -0.6, 1.9], "RPBE": [1.32, 1.32, 3.2, 5.5, 7.1], "log10_prefactor": 17.1}], "(MeCp)*": [{"step": "(MeCp)* → cyclo[C(CH2)CHCHCHCH]* + H*", "rev-vdW-DF2": [-0.45, 0.55, 7.6, 8.5, 9.1], "r²SCAN+rVV10": [-0.57, 0.52, 8.0, 8.8, 9.3], "optB88-vdW": [-0.39, 0.62, 6.8, 7.8, 8.5], "RPBE": [-0.3, 0.67, 6.3, 7.4, 8.2], "bonds_at_the_saddle": "C–H 1.31 Å", "log10_prefactor": 13.3}, {"step": "(MeCp)* + O* → cyclo[C(CH2)CHCHCHCH]* + OH*", "rev-vdW-DF2": [-0.47, 0.67, 6.1, 7.1, 7.9], "r²SCAN+rVV10": [-0.59, 0.71, 5.7, 6.8, 7.6], "optB88-vdW": [-0.43, 0.68, 6.0, 7.0, 7.8], "RPBE": [-0.37, 0.72, 5.6, 6.8, 7.5], "bonds_at_the_saddle": "C–H 1.35 Å, H–O 1.20 Å", "log10_prefactor": 13.1}], "cod*": [{"step": "cod* → cyclo[CH2CH2CHCHCH2CHCHCH]* + H*", "rev-vdW-DF2": [-0.71, 0.35, 9.4, 10.0, 10.4], "r²SCAN+rVV10": [-0.87, 0.33, 9.7, 10.2, 10.6], "optB88-vdW": [-0.64, 0.4, 8.9, 9.6, 10.0], "RPBE": [-0.58, 0.43, 8.6, 9.3, 9.8], "bonds_at_the_saddle": "C–H 1.18 Å", "log10_prefactor": 13.1}, {"step": "cod* → cyclo[CCH2CH2CHCHCH2CH2CH]* + H*", "rev-vdW-DF2": [-0.25, 0.53, 9.2, 9.9, 10.5], "r²SCAN+rVV10": [-0.43, 0.51, 9.4, 10.1, 10.6], "optB88-vdW": [-0.1, 0.6, 8.5, 9.3, 9.9], "RPBE": [-0.06, 0.6, 8.5, 9.4, 10.0], "bonds_at_the_saddle": "C–H 1.51 Å", "log10_prefactor": 14.6}, {"step": "cod* + O* → cyclo[CCH2CH2CHCHCH2CH2CH]* + OH*", "rev-vdW-DF2": [-0.27, 0.75, 6.1, 7.2, 8.1], "r²SCAN+rVV10": [-0.45, 0.76, 5.9, 7.1, 8.0], "optB88-vdW": [-0.14, 0.81, 5.4, 6.7, 7.6], "RPBE": [-0.13, 0.86, 4.9, 6.3, 7.2], "bonds_at_the_saddle": "C–H 1.37 Å, H–O 1.25 Å", "log10_prefactor": 13.8}, {"step": "cod* → cod(g)", "rev-vdW-DF2": [2.84, 2.84, -11.4, -6.1, -2.4], "r²SCAN+rVV10": [3.3, 3.3, -16.3, -10.1, -5.8], "optB88-vdW": [2.72, 2.72, -10.1, -5.0, -1.5], "RPBE": [0.82, 0.82, 10.1, 11.7, 12.7], "log10_prefactor": 18.9}]}, "the_precursor_alone": {"about": "One dose and purge of the precursor on the clean face at 400 °C, in rev-vdW-DF2's simulation.", "gases_given_off_less_taken_up_per_nm2": {"H2(g)": 8.7, "Ir(MeCp)(cod)(g)": -1.2}, "left_on_each_nm2": {"CCHCC*": 1.9, "C*": 1.6, "CCHCHCCCHCHC*": 0.86, "CCHCHCC*": 0.16}, "one_of_its_routes": "Ir(MeCp)(cod)(g) → Ir(s) + CCHCHCCCHCHC* + 3/2 CCHCC* + 27/4 H2(g)", "steps": [{"step": "Ir(MeCp)(cod)(g) → Ir(MeCp)(cod)*", "values": "as above"}, {"step": "Ir(MeCp)(cod)* → Ir(cod)* + (MeCp)*", "values": "as above"}, {"step": "Ir(cod)* → Ir(cyclo[CCH2CH2CHCHCH2CH2CH])* + H*", "values": "as above"}, {"step": "Ir(cyclo[CCH2CH2CHCHCH2CH2CH])* → Ir* + cyclo[CCH2CH2CHCHCH2CH2CH]*", "values": "as above"}, {"step": "cyclo[CCH2CH2CHCHCH2CH2CH]* → cyclo[CCCH2CH2CHCHCH2CH2]* + H*", "values": "as above"}, {"step": "cyclo[CCCH2CH2CHCHCH2CH2]* → cyclo[CCCH2CH2CCHCH2CH2]* + H*", "values": "as above"}, {"step": "cyclo[CCCH2CH2CCHCH2CH2]* → cyclo[CCCH2CH2CCCH2CH2]* + H*", "values": "as above"}, {"step": "cyclo[CCCH2CH2CCCH2CH2]* → cyclo[CCCH2CH2CCCH2CH]* + H*", "values": "as above"}, {"step": "cyclo[CCCH2CH2CCCH2CH]* → cyclo[CCCH2CH2CCCHCH]* + H*", "values": "as above"}, {"step": "cyclo[CCCH2CH2CCCHCH]* → cyclo[CCCH2CHCCCHCH]* + H*", "values": "as above"}, {"step": "cyclo[CCCH2CHCCCHCH]* → CCH2CHCCCHCHC*", "values": "as above"}, {"step": "CCH2CHCCCHCHC* → CCHCHCCCHCHC* + H*", "values": "as above"}, {"step": "(MeCp)* → cyclo[C(CH2)CHCHCHCH]* + H*", "values": "as above"}, {"step": "cyclo[C(CH2)CHCHCHCH]* → cyclo[C(CH)CHCHCHCH]* + H*", "rev-vdW-DF2": [0.1, 0.78, 6.2, 7.4, 8.2], "r²SCAN+rVV10": [0.04, 0.77, 6.3, 7.4, 8.3], "optB88-vdW": [0.23, 0.91, 4.8, 6.2, 7.2], "RPBE": [0.24, 0.91, 4.8, 6.2, 7.2], "bonds_at_the_saddle": "C–H 1.53 Å", "log10_prefactor": 14.2}, {"step": "cyclo[C(CH)CHCHCHCH]* → CHCHCHCHCCH*", "rev-vdW-DF2": [-0.37, 0.8, 5.0, 6.4, 7.4], "r²SCAN+rVV10": [-0.49, 0.8, 5.0, 6.5, 7.5], "optB88-vdW": [-0.37, 0.82, 4.7, 6.2, 7.3], "RPBE": [-0.37, 0.81, 4.9, 6.3, 7.4], "bonds_at_the_saddle": "C–C 1.97 Å", "log10_prefactor": 13.5}, {"step": "CHCHCHCHCCH* → CHCHCCHCCH* + H*", "rev-vdW-DF2": [-0.09, 0.67, 7.7, 8.7, 9.4], "r²SCAN+rVV10": [-0.19, 0.64, 8.1, 9.0, 9.7], "optB88-vdW": [-0.01, 0.78, 6.6, 7.8, 8.7], "RPBE": [-0.01, 0.75, 6.9, 8.0, 8.8], "bonds_at_the_saddle": "C–H 1.39 Å", "log10_prefactor": 14.6}, {"step": "CHCHCCHCCH* → CHCHCCHCC* + H*", "rev-vdW-DF2": [0.18, 0.94, 4.5, 6.1, 7.2], "r²SCAN+rVV10": [0.07, 0.92, 4.7, 6.2, 7.3], "optB88-vdW": [0.25, 1.0, 3.9, 5.5, 6.7], "RPBE": [0.23, 0.98, 4.1, 5.7, 6.9], "bonds_at_the_saddle": "C–H 1.48 Å", "log10_prefactor": 14.3}, {"step": "CHCHCCHCC* → CCHCC* + C2H2*", "rev-vdW-DF2": [0.06, 1.3, -0.1, 2.2, 3.9], "r²SCAN+rVV10": [0.03, 1.33, -0.4, 2.0, 3.6], "optB88-vdW": [0.06, 1.31, -0.2, 2.1, 3.8], "RPBE": [0.02, 1.31, -0.2, 2.1, 3.8], "bonds_at_the_saddle": "C–C 2.07 Å", "log10_prefactor": 13.6}, {"step": "C2H2* → CHC* + H*", "rev-vdW-DF2": [0.21, 0.94, 4.5, 6.1, 7.2], "r²SCAN+rVV10": [0.11, 0.92, 4.7, 6.2, 7.3], "optB88-vdW": [0.27, 1.0, 3.9, 5.6, 6.8], "RPBE": [0.26, 0.98, 4.1, 5.7, 6.9], "bonds_at_the_saddle": "C–H 1.47 Å", "log10_prefactor": 14.3}, {"step": "CHC* → C2* + H*", "times": "1/2", "rev-vdW-DF2": [0.73, 1.34, 0.0, 2.3, 3.9], "r²SCAN+rVV10": [0.7, 1.37, -0.4, 2.0, 3.7], "optB88-vdW": [0.73, 1.35, -0.1, 2.2, 3.9], "RPBE": [0.8, 1.4, -0.7, 1.7, 3.4], "bonds_at_the_saddle": "C–H 1.58 Å", "log10_prefactor": 14.1}, {"step": "CHC* + C2* → CCHCC*", "times": "1/2", "rev-vdW-DF2": [-0.15, 1.32, -1.1, 1.3, 3.0], "r²SCAN+rVV10": [-0.13, 1.36, -1.7, 0.9, 2.7], "optB88-vdW": [-0.12, 1.32, -1.2, 1.3, 3.0], "RPBE": [-0.13, 1.35, -1.6, 1.0, 2.8], "bonds_at_the_saddle": "C–C 2.11 Å", "log10_prefactor": 12.9}, {"step": "2 H* → H2*, with no saddle by assumption", "times": "27/4", "note": "Many starts of H2* fell apart as they relaxed on the learned potential PET-MAD, so the simulation lets it split and rejoin with no saddle, beside any path that has one. DFT didn't test that.", "reaction_energy_eV": {"rev-vdW-DF2": 1.24, "r²SCAN+rVV10": 1.51, "optB88-vdW": 1.13, "RPBE": 1.04}}, {"step": "H2* → H2(g)", "times": "27/4", "rev-vdW-DF2": [0.05, 0.05, 11.7, 11.6, 11.6], "r²SCAN+rVV10": [0.07, 0.07, 11.5, 11.5, 11.4], "optB88-vdW": [0.06, 0.06, 11.5, 11.5, 11.5], "RPBE": [-0.03, 0.0, 12.6, 12.3, 12.2], "log10_prefactor": 12.1}, {"step": "Ir* → Ir(s)", "values": "as above"}]}, "by_thermodynamics": {"about": "Each reactant's most favourable overall reaction by itself or with the film, whatever its rate, among the calculated solids and this network's gases, by rev-vdW-DF2's free energy at 300 °C.", "Ir(MeCp)(cod)": {"reaction": "Ir(MeCp)(cod)(g) → Ir(s) + 37/4 C(s) + 19/4 CH4(g)", "electronic energy, and free energy at 200, 300 and 400 °C with each gas at 1 bar, in eV": {"rev-vdW-DF2": [-5.68, -8.34, -8.84, -9.31], "r²SCAN+rVV10": [-5.86, -8.53, -9.02, -9.5], "optB88-vdW": [-5.87, -8.53, -9.03, -9.5], "RPBE": [-5.0, -7.67, -8.16, -8.64]}, "agreement": "The functionals agree on the sign at 300 °C, where they differ by up to 0.87 eV, or 10% of its mean size."}, "O2": {"reaction": "Ir(s) + O2(g) → IrO2(s)", "electronic energy, and free energy at 200, 300 and 400 °C with each gas at 1 bar, in eV": {"rev-vdW-DF2": [-2.81, -1.81, -1.61, -1.41], "r²SCAN+rVV10": [-2.98, -1.98, -1.78, -1.58], "optB88-vdW": [-3.06, -2.06, -1.87, -1.67], "RPBE": [-1.8, -0.8, -0.61, -0.41]}, "agreement": "The functionals agree on the sign at 300 °C, where they differ by up to 1.26 eV, or 86% of its mean size."}}, "decomposition_in_the_gas": {"method": "Single points in Gaussian bases in our DFT code, on PBE0-D3(BJ) structures, for the single steps that a search with the learned potential OrbMol-v2 found likeliest. Saddles have transition-state theory's rates, and bonds that break without one a ceiling, from rejoining at every collision. The rates are for 10 Pa of the vapour in 100 Pa of N2, and are forward ones alone, so less is lost where the products rejoin. Surfaces, chains and routes of several steps aren't counted, and can be far faster. Against 5 measured rates of silanes' and aluminium alkyls' eliminations at high pressure, the rates were off by a mean factor of 18.1 in ωB97M-V, 19.8 in PBE0-D3(BJ) and 86.0 in r²SCAN-D4. As free-energy barriers, in ωB97M-V, 8 differences between them of over 0.2 eV (0.68 on average) were 29% off, and 100% had the right sign. So ωB97M-V missed our pass mark (tenfold, with differences under 50% off and 85% right in sign). No transition metal's rate was checked, nor the slowing at low pressure. These rates aren't in the simulation.", "Ir(MeCp)(cod)": {"fastest_at_400_°C": "Ir(MeCp)(cod) → Ir(cyclo[CH2CH2CHCHCH2CHCHCH])(MeCp) + H", "doubts": ["A cyclic diene can pass its hydrogens to the metal and on to another ligand, or lose them as H2, in several steps, which the total lacks."], "log10 of a ceiling on the calculated channels' forward rate per second at 200, 300 and 400 °C": {"ωB97M-V": [-23.8, -17.2, -12.4], "PBE0-D3(BJ)": [-21.4, -15.3, -10.9], "r²SCAN-D4": [-20.0, -14.2, -10.0], "ωB97M(2)": [-23.6, -16.8, -12.2]}}, "O2": {"fastest_at_400_°C": "O2 → 2 O", "log10 of a ceiling on the calculated channels' forward rate per second at 200, 300 and 400 °C": {"ωB97M-V": [-48.3, -38.7, -32.0], "PBE0-D3(BJ)": [-49.1, -39.4, -32.5], "r²SCAN-D4": [-51.4, -41.2, -34.1], "ωB97M(2)": [-47.9, -38.4, -31.7], "CCSD(T)": [-45.8, -36.6, -30.2]}}}}, "simulated_growth": {"about": "Simulated every 25 °C. Growth is the metal's atoms a nm² in the last cycle, and counts from 0.15. It's unlimited, as in chemical vapour deposition, if it's over 30 or if a dose of the precursor by itself still deposits over a quarter as much after 200 to 1,900 s of it, on the shared steps, which lack any traps or routes that this cycle's add. That deposit may then still be changing, by tenfold or more. What one reactant deposits otherwise is named at about that share, and etching is a net loss of the metal. Such rates assume an endless supply of gas. Self-limited growth needn't be saturated, since the cycle may clear the residues that stop a reactant by itself. A window is where growth is self-limited, the metal's share of the deposit is within 9 at.% of the film's, the precursor doesn't go on depositing with its residues, and no foreign solid is named. One is named only if it's favoured at the end of every dose (in unlimited growth, of the precursor's), among the elements and the incomplete set of compounds, nearly all binary, that were calculated. The face also has to hold over one atom a nm² of each of its foreign elements, even if only in whole ligands, so a solid may be favoured within a window too. Of several, the one that gains most for each of its atoms is named, though another may be more stable. Where the cycles swing, and no solid passes that test in all of them, one that passes it in over half of them is named. All four functionals put every checked deposition from a halide, a carbonyl or RuO4 too far uphill, by about half of its enthalpy's mean size, so a lack of growth, or etching, may be false even where they agree.", "doubt": "The precursor's carbon has no sink in the model's main runs, so any that stays shuts the face, and limits the growth by assumption. A lack of deposition by the precursor alone, or a window's upper end, is therefore no sign that it's stable. In the other limit, if its carbon can also become graphite with no barrier, which may be too easy, the precursor alone first goes on depositing at 325 °C in rev-vdW-DF2. Only bare C atoms and chains become graphite, so any other fragments can jam the face, and delay that by over 100 K. IrO2 or IrO3 leaves as fast as its vapour pressure in the model allows at 325 to 650 °C in rev-vdW-DF2; 500 to 650 °C in r²SCAN+rVV10; 350 to 650 °C in optB88-vdW. That rate is an upper bound, and the pressure can be several powers of ten off, so any etching, onset or end of growth there is unsure. At 250 °C in r²SCAN+rVV10; 225 °C in optB88-vdW the cycles don't settle, but swing, and their mean is given. Such swings need the model's uniform layer, and may not be real. Up to 400 °C the film is etched as IrO3 in only some functionals (375 to 400 °C in rev-vdW-DF2; 400 °C in optB88-vdW; 50 to 400 °C in RPBE), so that may be their error. At 50 °C that gas's vapour pressure is about 1e-21 Pa in rev-vdW-DF2, 1e-30 Pa in r²SCAN+rVV10, 1e-22 Pa in optB88-vdW and 1e2 Pa in RPBE. Whether rev-vdW-DF2 has a window rests on which adsorbates are assumed to crowd each other.", "rev-vdW-DF2": {"outcomes": {"50 to 200 °C": "no growth of Ir, with solid IrO2 favoured", "225 to 350 °C": "self-limited growth", "375 to 650 °C": "etching"}, "°C": [100, 150, 200, 250, 300, 350, 400], "Ir in a cycle": [0, 0, 0, 1.7, 1.7, 1.2, -5.4], "Ir from the precursor alone, with no sink for its carbon": [0, 0, 0, 0, 0, 0, 0], "Ir from the precursor alone, if its residues can form solids, and its carbon graphite, with no barrier": [0, 0, 0, 0, 0.0065, 4.0, 73], "C left in broken ligands by its first dose": [20, 22, 22, 21, 21, 20, 17], "at_200_°C_where_the_cycles_give_no_growth": {"left_on_each_nm2": {"O*": 13, "CHCHCCCHCHC*": 1.8, "CCHCHCCCHCHC*": 0.67, "CCHCHCC*": 0.39}, "most_limiting_step": "CCHCHCC* → CCHCHC* + C*, in the dose and purge of O2. Its barrier on the bare face is 1.38 eV. Made ten times faster both ways, it raises the growth a few cycles later from 0.00066 to 0.11, the most of 3 tried that pile up no residue. Over the last 20 of 200 more cycles the mean growth is 0.28 with that haste, and 0.00083 without."}}, "r²SCAN+rVV10": {"outcomes": {"50 to 225 °C": "no growth of Ir, with solid IrO2 favoured", "250 to 550 °C": "self-limited growth", "575 to 650 °C": "etching"}, "°C": [100, 150, 200, 250, 300, 350, 400], "Ir in a cycle": [0, 0, 0, 0.77, 1.7, 1.7, 1.6], "Ir from the precursor alone, with no sink for its carbon": [0, 0, 0, 0, 0, 0, 0], "Ir from the precursor alone, if its residues can form solids, and its carbon graphite, with no barrier": [0, 0, 0, 0, 0, 1.8, 2.1], "where_the_layer_swings_from_cycle_to_cycle_so_that_the_last_ones'_mean_is_given": "250 °C", "C left in broken ligands by its first dose": [22, 24, 23, 23, 22, 21, 20], "at_225_°C_where_the_cycles_give_no_growth": {"left_on_each_nm2": {"O*": 13, "CCHCHCCCHCHC*": 1.5, "CHCHCCCHCHC*": 1.1, "CCHCHCC*": 0.54}, "most_limiting_step": "CHCHCCCHCHC* → CCHCHCC* + C2H2*, in the dose and purge of O2. Its barrier on the bare face is 1.39 eV. Made ten times faster both ways, it raises the growth a few cycles later from 0.00069 to 0.11, the most of 2 tried that pile up no residue. Over the last 20 of 200 more cycles the mean growth is 0.11 with that haste, and 0.00052 without."}}, "optB88-vdW": {"outcomes": {"50 to 200 °C": "no growth of Ir, with solid IrO2 favoured", "225 to 375 °C": "self-limited growth", "400 to 650 °C": "etching"}, "°C": [100, 150, 200, 250, 300, 350, 400], "Ir in a cycle": [0, 0, 0, 1.7, 1.8, 1.6, -0.56], "Ir from the precursor alone, with no sink for its carbon": [0, 0, 0, 0, 0, 0, 0], "Ir from the precursor alone, if its residues can form solids, and its carbon graphite, with no barrier": [0, 0, 0, 0, 0.0058, 2.1, 38], "where_the_layer_swings_from_cycle_to_cycle_so_that_the_last_ones'_mean_is_given": "225 °C", "C left in broken ligands by its first dose": [18, 21, 21, 21, 21, 20, 20], "at_200_°C_where_the_cycles_give_no_growth": {"left_on_each_nm2": {"O*": 13, "CCHCHCCCHCHC*": 1.9, "CHCHCCCHCHC*": 0.99, "CCHCHCC*": 0.21}, "most_limiting_step": "The face is still slowly filling with C, of which the doses remove less than they bring."}}, "RPBE": {"outcomes": {"50 to 650 °C": "etching"}, "°C": [100, 150, 200, 250, 300, 350, 400], "Ir in a cycle": [-20000, -13000000, -12000000, -10000000, -8800000, -7600000, -6500000], "Ir from the precursor alone, with no sink for its carbon": [0, 0, 0, 0, 0, 0, 0], "Ir from the precursor alone, if its residues can form solids, and its carbon graphite, with no barrier": [0, 0, 0, 0, 0, 0, 0], "C left in broken ligands by its first dose": [0, 0, 0, 0.0079, 0.014, 0.024, 0.038]}, "rev-vdW-DF2, if every adsorbate crowds every other": {"50 to 75 °C": "no growth of Ir, with solid IrO2 favoured", "100 to 225 °C": "no growth of Ir, with solid C favoured", "250 to 350 °C": "self-limited growth, with solid C favoured", "375 to 650 °C": "etching"}}, "one_simulated_cycle": {"about": "Cycle 5 of rev-vdW-DF2's simulation at 300 °C, on each nm². Only the largest amounts are given.", "doses": [{"dose": "Ir(MeCp)(cod)", "gases_given_off_less_taken_up": {"H2O(g)": 8.8, "H2(g)": 2.7, "CO2(g)": 2.0, "Ir(MeCp)(cod)(g)": -1.7, "CO(g)": 0.48}, "left_after_its_purge": {"CCHCHCCCHCHC*": 1.6, "CCHCC*": 1.0, "CCHCHC*": 0.48, "C*": 0.4, "CHCC*": 0.19, "CCHCHCC*": 0.16}}, {"dose": "O2", "gases_given_off_less_taken_up": {"O2(g)": -30, "CO2(g)": 21, "H2O(g)": 4.7, "IrO3(g)": 0.015}, "left_after_its_purge": {"O*": 13}}]}, "simulated_window_up_to_400_°C": {"rev-vdW-DF2": "225 to 350 °C", "r²SCAN+rVV10": "250 to 400 °C", "optB88-vdW": "225 to 375 °C", "RPBE": "none", "agreement": "The functionals disagree on whether there is one.", "rev-vdW-DF2, if every adsorbate crowds every other": "none", "rev-vdW-DF2, if the steps whose tops weren't found have no barrier": "225 to 350 °C", "what the precursor's own deposition leaves of each window if its carbon can also become graphite with no barrier": {"rev-vdW-DF2": "225 to 300 °C", "r²SCAN+rVV10": "250 to 325 °C", "optB88-vdW": "225 to 300 °C"}, "caveat": "Within rev-vdW-DF2's window, a long dose of the precursor by itself favours solid C. It might go on decomposing on that solid, which the model can't show, so a real window may end far lower.", "solids_within_a_cycle": "At 300 °C rev-vdW-DF2 favours solid C after Ir(MeCp)(cod), by 0.84 eV an atom; and IrO2 after O2, by 0.42 eV an atom. The model keeps such atoms on top, for another dose to remove, so a real film may be less pure, or that solid."}}